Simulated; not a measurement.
{"step": "CHCCHO* + O* → CHCCO* + OH*", "face": "Cu(111)", "about": "Part of a network of reactions for the thermal atomic layer deposition of Cu on itself. The slab was cut from the crystal at rev-vdW-DF2's lattice (a = 3.608 Å), and is 6.2 Å thick, with its lowest 50% of atoms held. In rev-vdW-DF2's tests of this slab with Cl, CO and an adatom, a finer k-mesh than the energies' moved an energy of adsorption by up to 0.02 eV (1.4%), a wider cell (where the site was the same) by 0.03 eV (2.2%), and more held layers by 0.04 eV (3.0%), where the percentages are of those energies' mean size.", "method": "Plane-wave PAW DFT in our DFT code. rev-vdW-DF2 made the structures and vibrations, from starts that learned potentials proposed, and r²SCAN+rVV10, optB88-vdW and RPBE are single points on those structures. optB88-vdW is close kin to rev-vdW-DF2, so their agreement shows little, and RPBE has no dispersion, so it binds large fragments too weakly. A star marks what is adsorbed. Each fragment is alone in its cell on a clean face, where a film that grows is crowded and rough. Energies are electronic, with no zero-point energy unless they say so. The slab is Cu64, with its lowest 32 atoms held, in a cell of 0.90 nm² by 22.5 Å, with a dipole correction. Its k-mesh is 2×2 shifted for structures and 4×4 shifted for energies, which are extrapolated from a Gaussian smearing of 0.2 eV. Each energy had a search for lower electronic states. rev-vdW-DF2's also tested for a magnet, and the other methods have spin only where it found one. Wavenumbers are with the slab held still, so by the reduced mass the stretch of a bond to one of its atoms is too low, by up to about half where that atom is much the lighter. Reactants and products are each at their lowest found, and apart, from runs that aren't among those timed here. Atoms count as bonded within 1.22 times the sum of their covalent radii plus 0.1 Å, and hollows of different stacking aren't told apart.", "search": "The learned potential PET-MAD began 18 scans and 40 guesses with the bonds half made, and refined the lowest, which it also tried at 24 other places. Another learned potential climbed from 32 copies of the lowest tops. DFT tried 4 of the lowest paths, and a lower one may exist. Moves between sites and conformers are taken to be faster than the step. One calculator jumped between all these structures, which is the likely cause of any warning on its trajectory's energy.", "known_errors": ["Against 15 barriers of small molecules on Ru, Rh, Ir and NiAl, derived from measurements (three are those of functionals that match molecular beams, one of them RPBE), the mean absolute error was 0.41 eV (46% of the mean size) in rev-vdW-DF2, 0.50 (55%) in r²SCAN+rVV10, 0.35 (39%) in optB88-vdW and 0.16 (18%) in RPBE. On average rev-vdW-DF2 put the 7 from the gas 0.56 eV (77%) too low, the 5 splittings on the surface 0.29 eV (31%) too low and the 3 recombinations 0.28 eV (22%) too high. In rev-vdW-DF2, 29 differences between them of over 0.2 eV (0.87 on average) were 58% off, and 86% had the right sign. So rev-vdW-DF2 missed our pass mark (0.2 eV and 25%, with differences under 50% off and 85% right in sign). RPBE met it. Trends between faces are barely tested. No measured case had a halogen, a precursor or a large ligand, or was on Mo or a silicide.", "A random 162 steps were searched again on PET-MAD alone, about three times as hard and from another seed. In rev-vdW-DF2 its top was over 0.1 eV lower (about 14% of a typical barrier) in 24, and that much higher in 11. Only 10 of the lower ones were converged saddles that lead to the products, and those were at most 0.5 eV lower.", "As a test of the program alone, VASP made r²SCAN+rVV10 single points on the same structures for 1099 steps of smaller fragments without spin. Its barriers differed from our DFT code's by a mean 0.004 eV (0.6% of their mean size), and by at most 0.03."], "outcome": "The top is a saddle that was converged on DFT's forces, with a negative curvature along its mode. DFT relaxations from its two sides gave the structures before and after it. Those could stop at 0.05 eV/Å, so either may be a shelf and no true minimum.", "top_above_the_reactants_eV": {"rev-vdW-DF2": 1.02, "r²SCAN+rVV10": 1.19, "optB88-vdW": 1.05, "RPBE": 0.88, "range": "0.31 eV, 30% of their mean size (0.17 eV without RPBE)"}, "reaction_energy_eV": {"rev-vdW-DF2": -0.2, "r²SCAN+rVV10": -0.17, "optB88-vdW": -0.17, "RPBE": -0.34, "range": "0.17 eV, 77% of their mean size (0.03 eV without RPBE)", "signs": "agree"}, "rates": {"about": "By transition-state theory, at kT/h over the highest in free energy of the top and the two sides, with no tunnelling, diffusion or count of equivalent paths. Where two fragments meet, a constant is per site, and is to be multiplied by both coverages. The adsorbate's atoms vibrate harmonically on a rigid slab, with imaginary modes and those under 50 cm⁻¹ raised to that, which understates the entropy of what is loosely bound.", "°C": [200, 300, 400], "forward": {"rev-vdW-DF2_zero_point_change_to_the_top_eV": -0.17, "rev-vdW-DF2_prefactor_over_the_top_at_300_°C_per_s": "2.7e+13", "log10_rate_constant_per_s": {"rev-vdW-DF2": [4.3, 6.0, 7.2], "r²SCAN+rVV10": [2.4, 4.4, 5.8], "optB88-vdW": [4.0, 5.7, 6.9], "RPBE": [5.7, 7.2, 8.2], "range": [3.3, 2.8, 2.4], "range_without_RPBE": [1.9, 1.6, 1.4]}}, "backward": {"rev-vdW-DF2_zero_point_change_to_the_top_eV": -0.15, "rev-vdW-DF2_prefactor_over_the_top_at_300_°C_per_s": "3.3e+12", "log10_rate_constant_per_s": {"rev-vdW-DF2": [1.2, 3.2, 4.6], "r²SCAN+rVV10": [-0.4, 1.9, 3.4], "optB88-vdW": [1.1, 3.1, 4.5], "RPBE": [1.1, 3.1, 4.5], "range": [1.6, 1.3, 1.2], "range_without_RPBE": [1.6, 1.3, 1.2]}}}, "in_rev-vdW-DF2": {"apart": {"CHCCHO*": "C to 3 Cu (×2); O to 1 Cu", "O*": "O to 3 Cu", "CHCCO*": "C to 3 Cu (×2)", "OH*": "O to 3 Cu"}, "along_the_path": {"before": {"eV_against_the_top_on_the_structures_mesh": -0.74, "parting_C4–H5_Å": 1.11, "forming_H5–O7_Å": 3.43, "bonded": "C to 3 Cu; C to 2 Cu; O to 1 Cu; O to 3 Cu"}, "top": {"eV_against_the_top_on_the_structures_mesh": 0.0, "parting_C4–H5_Å": 1.4, "forming_H5–O7_Å": 1.2, "bonded": "C to 3 Cu (×2); O to 3 Cu"}, "after": {"eV_against_the_top_on_the_structures_mesh": -0.97, "parting_C4–H5_Å": 3.5, "forming_H5–O7_Å": 0.97, "bonded": "C to 3 Cu (×2); O to 2 Cu"}}, "at_the_top": {"bonds_to_the_slab_Å": {"C1–Cu(s)": [2.03, 2.08, 2.3], "C3–Cu(s)": [2.05, 2.13, 2.17], "O7–Cu(s)": [1.94, 1.95, 2.09]}, "own_bonds_Å": {"C1–H2": 1.1, "C1–C3": 1.36, "C3–C4": 1.5, "C4–H5": 1.4, "C4–O6": 1.2, "H5–O7": 1.2}, "bader_charge_e": -1.35, "bader_charges_e": {"C1": -0.33, "H2": 0.09, "C3": -0.36, "C4": 0.88, "H5": 0.4, "O6": -1.03, "O7": -1.0}, "work_function_eV": {"clean": 5.02, "with_it": 5.21}, "d_band_centre_of_the_bonded_atoms_when_clean_eV": -2.44, "largest_move_of_a_slab_atom_Å": 0.14, "wavenumbers_cm-1": "1232i 57 104 147 177 230 284 315 356 399 477 517 651 717 772 994 1075 1315 1373 1741 3007", "structure_Å": "C1 0.00 0.00 1.56; H2 -0.59 -0.06 2.48; C3 1.29 0.46 1.53; C4 2.06 1.01 2.69; H5 2.35 2.30 2.25; O6 2.58 0.44 3.60; O7 2.67 2.97 1.30; Cu(s) 1.46 -0.97 0.07; Cu(s) 0.03 1.41 0.04; Cu(s) -1.11 -0.86 0.09; Cu(s) 2.63 1.27 0.08; Cu(s) 1.32 3.63 0.06; Cu(s) 4.03 3.58 0.07"}}, "run_times": ["a search for a fragment's poses with the learned potential PET-MAD (70 atoms): 465 s on 16 vCPUs (Intel Xeon).", "a search for a step's saddles with the learned potential PET-MAD (71 atoms): 1,045 s on 16 vCPUs (AMD EPYC).", "rev-vdW-DF2 search for a saddle and its ends in our DFT code, with the learned potential PET-MAD choosing the steps, 2 runs (71 atoms): 533 to 995 s each on 16 vCPUs (AMD EPYC, Intel Xeon).", "rev-vdW-DF2 relaxation of a slab in our DFT code (64 atoms): 33 s on 16 vCPUs (AMD EPYC).", "rev-vdW-DF2 single point on a slab in our DFT code, with a search for lower electronic states, 3 runs (64 to 71 atoms): 61 to 683 s each on 16 vCPUs (AMD EPYC, Intel Xeon).", "r²SCAN+rVV10 single point on a slab in our DFT code, with a search for lower electronic states, 2 runs (64 to 71 atoms): 156 to 224 s each on 16 vCPUs (AMD EPYC).", "optB88-vdW single point on a slab in our DFT code, with a search for lower electronic states, 2 runs (64 to 71 atoms): 51 to 110 s each on 16 vCPUs (AMD EPYC, Intel Xeon).", "RPBE single point on a slab in our DFT code, with a search for lower electronic states, 2 runs (64 to 71 atoms): 42 to 71 s each on 16 vCPUs (AMD EPYC).", "searches for saddles and their ends with a learned potential, and not DFT (71 atoms): 19 s on one shared H100.", "rev-vdW-DF2 force constants of an adsorbate by finite differences in our DFT code, 2 runs (71 atoms): 518 to 806 s each on 16 vCPUs (Intel Xeon)."]}